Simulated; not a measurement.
{"formula": "La2PuS3", "space_group": "P-3m1", "property": "magnetic ground state among collinear orders", "method": {"name": "r²SCAN", "program": "dft", "known_error": "On compounds of Ce, Yb and the actinides in our tests, it told rightly whether a magnet has a net moment or is an antiferromagnet in 29 of 41, and gave moments to 30 of 43 that have no magnetic order."}, "notes": ["The moments are spins alone, and a site's is that within a sphere whose radius is about 0.4 of its atom's shortest bond.", "A label such as S2 counts that element's sites, in the structure's order.", "The values with spin–orbit coupling rest on a further run, with no atom moved and the spins started along c. All the others leave it out. A small change in an actinide's spin doesn't show that the coupling matters little.", "The polarisation is averaged over about 0.1 eV.", "A partly filled 5f shell has several states in r²SCAN, and a calculation can end in one that is up to 0.1 eV per atom above the lowest, with another gap and another ranking of the magnetic orders. In our tests, r²SCAN's volumes for metals with moments on plutonium ran from 6% too small to 10% too large.", "The moments on plutonium are the spins alone, without the orbital moment, which opposes the spin and is usually as large or larger. The real moments on plutonium, and their order, may be quite different, and in many such metals they vanish. With five 5f electrons plutonium's real moment is about 1 μB at most, and with six it is zero, so a larger spin here doesn't mean a larger real moment.", "DFT can miss strong correlation in the 5f bands of plutonium, so the real states at the Fermi level may be quite different.", "r²SCAN can give a metal moments that are too large, or that the real one lacks, and can choose the wrong order."], "caution": "Some of these results are doubtful; see the notes after them.", "structure": {"cell": {"a": 4.113, "c": 10.079}, "sites": [["La", "2d", "1/3", "2/3", 0.3276], ["Pu", "1a", 0, 0, 0], ["S", "1b", 0, 0, 0.5], ["S", "2d", "1/3", "2/3", 0.8436]], "relaxed_in": "r²SCAN", "starting_structure": "a guess, made by putting other elements into another crystal's structure, and relaxing or resizing it with learned potentials"}, "values": {"magnetic_order": "ferromagnetic", "kind_of_order_is_decided_in_this_method": false, "net_moment_μB_per_formula_unit": 5.54, "magnetisation_T": 0.44, "site_moments_μB": {"Pu": 5.04, "S2": -0.03}, "spin_polarisation_at_fermi_level_percent": 17, "with_spin_orbit": {"sizes_of_spin_moments_μB": {"Pu": 4.82}, "net_spin_moment_μB_per_formula_unit": 5.32}, "without_it_on_the_same_k_points": {"sizes_of_spin_moments_μB": {"Pu": 5.03}, "net_spin_moment_μB_per_formula_unit": 5.43}, "list_of_orders": [{"order": "parallel spins", "energy_meV_per_magnetic_atom": 0}, {"order": "spins opposed in 1/3 of the Pu–Pu pairs at 4.10 Å, 2/3 at 7.11 Å and none at 10.11 Å", "energy_meV_per_magnetic_atom": 4.0}, {"order": "spins opposed in none of the Pu–Pu pairs at 4.10 Å, none at 7.11 Å and all at 10.11 Å", "energy_meV_per_magnetic_atom": 4.9}, {"order": "spins opposed in 2/3 of the Pu–Pu pairs at 4.10 Å, 1/3 at 7.11 Å and all at 10.11 Å", "energy_meV_per_magnetic_atom": 33}]}, "ground_state": {"method": "r²SCAN", "program": "dft", "energy_above_hull_meV_per_atom": 9}, "notes_on_the_results": {"notes": ["By their coarse meshes of k-points, the list's energies can be several meV off.", "The magnetic order is undecided, since the lowest states are too close to rank with confidence. One of them has opposed spins and no net moment, and the values are for another.", "This is the lowest state found from ten collinear starts. The list's distances and energies, per Pu, are from rougher runs with fewer k-points, on the structure relaxed from parallel spins. With the two compared states relaxed and with the full k-points, the best other state of short period (spins opposed in none of the pairs at 4.10 Å, none at 7.11 Å and all at 10.11 Å) lies 4.8 meV per Pu higher. An order that turns over less often, as with two layers up and two down, or unevenly, as with one spin in four, lies closer to parallel spins, at +3.4 meV per Pu with the full k-points, but isn't counted as the best other state. The list leaves out further states, from +35 up."]}}